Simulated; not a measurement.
{"material": "amorphous SiO₂/largely crystalline HfO₂ with an oxide layer of 50% In and 50% Nd", "family": "dipole layers between amorphous silica and largely crystalline hafnia", "design": {"dopant": "Nd", "codopant": "In", "share": 50}, "added_cations_1e14_per_cm2": {"In": 3.63, "Nd": 3.63}, "method": "Learned potentials made this structure. NEP89 quenched the two films, and PET-MAD relaxed them, and then, with every mass set to 25 u, melted the middle of the stack at 5000 K, held it at 3200 K for 4.5 ps, cooled it to 1400 K in 9 ps and then to 100 K, and relaxed it. r²SCAN in our DFT code at 500 eV (PAW, Γ point, dipole correction) then relaxed it for up to 12 steps, towards 0.12 eV/Å. Atoms tagged 0 stayed where the potentials put them, and those tagged 2 moved as one body. The undoped stacks' and crystalline oxides' values were calculated beforehand in our DFT code, with the same PAW files. A threshold shift is the vacuum step of a blank, which is the same stack with a layer of HfO₂, less this stack's. The learned potential is poor for open 4f shells, so it melted La in place of Nd, and only the DFT relaxation tells the two apart. There Nd is trivalent, with its 4f electrons held in the core, so their levels are left out of the gap.", "check_against_measurements": "This method missed its check: for six elements, differences between mean shifts were 0.32 V off, where 0.25 was allowed and predicting no change gives 0.44. That supports a large change's direction, and not its size. The other quantities are unchecked. No measured shift was compared for In. No measured shift was compared for Nd.", "limits": "There is no silicon channel, gate metal or fixed charge, and the layer was put at the interface by hand. The potentials have no explicit long-range electrostatics. PET-MAD's energies favour large dipoles more than r²SCAN's do, so it probably exaggerates differences between layers. The slab's free faces can set its gap. The melt's height is fixed by an assumed volume for each oxide, which the added thickness mostly repeats.", "note": "This is one small glass. Its step scatters from glass to glass by 0.6 to 1.2 V, depending on the layer, so only the mean of many is a prediction. A state's shares are as our DFT code divides it among the atoms, and another division would give other shares.", "caution": "Some of these results are doubtful; see the notes after them.", "zero_of_the_shifts": "The blank only adds HfO₂ to HfO₂, which should shift nothing, yet its vacuum step lies 0.26 ± 0.05 V from that of the stack with no layer, for an unknown cause. So the zero of these shifts is unsure by about that much, and those from the blank were mostly more negative than the measured ones.", "threshold_shift_of_all_cells_V": {"mean": -0.443, "standard_error": 0.072, "cells": 127, "mean_from_the_stack_with_no_layer": -0.181}, "r2SCAN": {"vacuum_step_hafnia_less_silica_eV": -1.623, "slab_gap_eV": 3.729, "highest_filled_state_shares": {"Si": 0.02, "O": 0.95, "Hf": 0.01, "In": 0.0, "Nd": 0.01}, "lowest_empty_state_shares": {"Si": 0.03, "O": 0.58, "Hf": 0.1, "In": 0.24, "Nd": 0.04}, "threshold_shift_V": -0.31, "largest_force_left_eV_per_angstrom": 0.115, "dopants": {"In": {"effective_coordination_number": 4.39, "oxygen_bond_angstrom": 2.104, "share_of_its_oxygens_on_Si": 0.39, "share_of_its_oxygens_on_Hf": 0.67}, "Nd": {"effective_coordination_number": 5.25, "oxygen_bond_angstrom": 2.394, "share_of_its_oxygens_on_Si": 0.52, "share_of_its_oxygens_on_Hf": 0.52}}, "Si_O_Si_bridges": 39, "oxygens_on_one_Si": 18, "O_O_bonds": 0}, "structure_from_the_learned_potentials": {"cell_angstrom": [10.5, 10.5, 29.0], "elements": "Si O O O O Si Si O O O Si O Si O O Si Si O Si Si O O O O O O O Si O O Si O O O O O O O Si O Si Si O O Si O Si O O O O Si O O O O Si O O O Si O O Si O O Si O O Si Si Si O Hf Hf O O O O O O O O Hf O Hf O O O O O Hf O Hf O Hf O O O O O Hf Hf O O Hf Hf O O O O O Hf Hf O O O O Hf Hf O O O O Hf Hf O O O O Hf Hf O O Hf Hf O Hf Hf O O O Hf O O O O In Nd O Nd In O O O Nd O In In O O O Nd O", "tags": "00000101101101110010101010110010110000110110010101101101111000011010010022122212111111222121212112212111221211122211112212211211122222211221221111111111111111111111", "positions_angstrom": [[2.89, 8.423, 5.639], [7.888, 6.806, 5.987], [8.286, 2.009, 6.965], [9.665, 8.575, 5.491], [4.387, 8.602, 5.063], [10.479, 3.829, 14.24], [6.776, 9.222, 8.52], [4.108, 3.189, 9.814], [1.043, 6.826, 12.197], [8.072, 8.752, 7.656], [3.09, 0.02, 12.556], [8.237, 5.48, 10.798], [1.938, 3.24, 6.706], [7.385, 10.462, 9.361], [6.672, 3.731, 13.938], [9.373, 5.265, 9.68], [1.843, 8.073, 8.18], [3.144, 2.26, 6.226], [9.981, 2.065, 16.832], [1.388, 6.0, 6.181], [6.438, 2.05, 10.389], [4.971, 0.527, 5.474], [3.778, 10.284, 11.116], [1.742, 9.541, 5.282], [0.152, 6.199, 9.963], [8.966, 5.626, 8.175], [8.686, 8.272, 12.931], [5.335, 4.443, 14.482], [0.643, 9.047, 7.639], [0.4, 2.81, 6.402], [10.327, 2.22, 9.842], [2.182, 4.626, 5.943], [7.231, 9.87, 14.514], [1.452, 3.465, 13.715], [7.006, 9.18, 5.228], [5.868, 2.868, 5.918], [1.496, 6.551, 7.712], [10.315, 5.756, 5.883], [1.563, 6.44, 10.736], [6.112, 8.19, 9.558], [8.16, 8.385, 6.062], [7.609, 0.919, 10.617], [9.281, 5.817, 18.551], [10.125, 0.452, 6.011], [8.85, 5.644, 6.552], [1.36, 2.448, 10.451], [0.329, 9.528, 6.101], [2.193, 7.822, 9.766], [4.987, 1.571, 7.977], [9.147, 1.485, 10.761], [9.761, 3.687, 9.563], [9.874, 1.693, 6.983], [3.204, 1.612, 12.879], [7.415, 0.139, 12.085], [2.157, 7.042, 5.203], [3.614, 7.123, 11.781], [7.362, 9.188, 13.01], [0.602, 1.117, 17.533], [1.58, 9.999, 12.735], [5.635, 9.435, 7.393], [4.702, 1.822, 6.385], [6.578, 3.609, 8.279], [3.113, 8.473, 7.256], [2.793, 2.618, 14.063], [3.987, 9.671, 13.717], [1.97, 3.516, 8.291], [2.485, 3.536, 9.82], [10.328, 1.296, 8.468], [8.047, 4.34, 6.088], [5.509, 2.629, 9.143], [7.188, 3.207, 6.81], [5.518, 9.542, 5.78], [3.511, 2.218, 22.109], [0.01, 0.748, 23.502], [9.571, 6.22, 16.546], [7.006, 2.218, 22.113], [5.256, 4.705, 23.879], [5.262, 7.146, 23.93], [9.986, 9.2, 18.578], [5.262, 9.955, 23.875], [2.366, 0.497, 19.232], [5.893, 1.534, 15.472], [6.294, 5.908, 18.824], [3.646, 2.04, 19.902], [9.4, 1.254, 19.862], [0.211, 7.272, 19.435], [0.008, 4.746, 21.922], [0.005, 7.469, 22.117], [0.016, 9.997, 21.918], [7.072, 2.758, 18.247], [1.763, 9.952, 23.873], [2.634, 7.624, 16.514], [3.508, 4.746, 21.923], [5.617, 9.594, 18.913], [0.008, 2.22, 22.116], [8.55, 9.554, 17.217], [8.817, 7.402, 20.379], [3.509, 7.467, 22.119], [8.756, 4.705, 23.877], [0.921, 6.985, 17.406], [7.013, 7.465, 22.11], [4.284, 7.524, 13.556], [5.958, 6.63, 16.891], [5.471, 5.9, 13.804], [1.763, 1.894, 23.925], [3.511, 0.748, 23.5], [7.811, 5.702, 20.026], [8.755, 7.15, 23.937], [7.454, 10.41, 18.81], [7.669, 6.068, 16.012], [8.63, 3.765, 20.295], [3.515, 9.992, 21.918], [7.009, 5.999, 23.506], [8.757, 3.335, 22.404], [5.371, 0.863, 19.89], [3.676, 2.425, 17.931], [6.793, 8.465, 17.451], [3.983, 6.802, 17.768], [7.008, 0.75, 23.504], [8.758, 8.585, 22.401], [9.424, 8.167, 16.04], [1.756, 4.702, 23.878], [8.763, 9.958, 23.87], [5.001, 3.498, 20.321], [2.572, 0.725, 17.125], [1.758, 8.583, 22.401], [1.421, 5.738, 19.757], [5.135, 8.242, 20.235], [2.074, 9.466, 16.322], [5.256, 1.898, 23.932], [5.258, 3.337, 22.404], [5.262, 8.583, 22.403], [1.752, 7.144, 23.931], [7.009, 9.995, 21.921], [0.004, 5.998, 23.507], [7.418, 1.71, 19.787], [1.844, 3.018, 20.286], [1.76, 3.336, 22.402], [3.506, 5.997, 23.509], [1.418, 8.654, 20.251], [8.757, 1.898, 23.931], [7.01, 4.743, 21.922], [0.45, 0.026, 19.745], [5.317, 4.668, 16.127], [8.747, 0.982, 16.546], [10.101, 2.546, 15.247], [10.391, 5.288, 14.982], [4.377, 8.469, 10.488], [0.515, 8.332, 13.691], [2.533, 7.138, 14.623], [7.901, 5.787, 12.901], [5.269, 10.041, 15.38], [10.008, 3.479, 17.595], [3.953, 3.735, 14.131], [2.365, 5.015, 10.491], [3.898, 6.0, 19.917], [2.663, 1.794, 15.448], [0.152, 3.98, 19.516], [5.483, 2.776, 17.048], [9.27, 3.768, 13.192], [6.084, 8.265, 12.67], [4.456, 10.22, 17.36], [7.86, 1.814, 14.173], [4.877, 7.925, 15.626]]}, "structure_after_r2SCAN": {"cell_angstrom": [10.5, 10.5, 29.0], "elements": "Si O O O O Si Si O O O Si O Si O O Si Si O Si Si O O O O O O O Si O O Si O O O O O O O Si O Si Si O O Si O Si O O O O Si O O O O Si O O O Si O O Si O O Si O O Si Si Si O Hf Hf O O O O O O O O Hf O Hf O O O O O Hf O Hf O Hf O O O O O Hf Hf O O Hf Hf O O O O O Hf Hf O O O O Hf Hf O O O O Hf Hf O O O O Hf Hf O O Hf Hf O Hf Hf O O O Hf O O O O In Nd O Nd In O O O Nd O In In O O O Nd O", "tags": "00000101101101110010101010110010110000110110010101101101111000011010010022122212111111222121212112212111221211122211112212211211122222211221221111111111111111111111", "positions_angstrom": [[2.89, 8.423, 5.639], [7.888, 6.806, 5.987], [8.286, 2.009, 6.965], [9.665, 8.575, 5.491], [4.387, 8.602, 5.063], [10.971, 4.167, 13.986], [6.776, 9.222, 8.52], [4.141, 3.213, 9.798], [1.206, 6.816, 12.161], [8.072, 8.752, 7.656], [3.334, 0.221, 12.47], [8.246, 5.489, 10.782], [1.938, 3.24, 6.706], [7.426, 10.418, 9.424], [7.263, 4.047, 13.902], [9.365, 5.268, 9.671], [1.843, 8.073, 8.18], [3.144, 2.26, 6.226], [10.494, 2.463, 16.608], [1.388, 6.0, 6.181], [6.472, 2.042, 10.364], [4.971, 0.527, 5.474], [3.846, 10.419, 10.963], [1.742, 9.541, 5.282], [0.118, 6.247, 9.959], [8.966, 5.626, 8.175], [9.122, 8.472, 12.85], [5.841, 4.693, 14.325], [0.643, 9.047, 7.639], [0.4, 2.81, 6.402], [10.385, 2.257, 9.814], [2.182, 4.626, 5.943], [7.847, 10.106, 14.59], [2.001, 3.891, 13.579], [7.006, 9.18, 5.228], [5.868, 2.868, 5.918], [1.496, 6.551, 7.712], [10.315, 5.756, 5.883], [1.544, 6.415, 10.671], [6.102, 8.177, 9.529], [8.16, 8.385, 6.062], [7.681, 0.962, 10.61], [9.773, 6.19, 18.415], [10.125, 0.452, 6.011], [8.85, 5.644, 6.552], [1.41, 2.449, 10.443], [0.329, 9.528, 6.101], [2.21, 7.812, 9.757], [4.987, 1.571, 7.977], [9.202, 1.569, 10.736], [9.843, 3.725, 9.52], [9.874, 1.693, 6.983], [3.451, 1.837, 12.67], [7.656, 0.329, 12.158], [2.157, 7.042, 5.203], [3.922, 7.325, 11.794], [7.83, 9.402, 13.076], [1.113, 1.545, 17.354], [1.857, 10.179, 12.813], [5.635, 9.435, 7.393], [4.702, 1.822, 6.385], [6.578, 3.609, 8.279], [3.113, 8.473, 7.256], [3.267, 2.902, 13.859], [4.368, 9.957, 13.565], [1.97, 3.516, 8.291], [2.522, 3.536, 9.805], [10.328, 1.296, 8.468], [8.047, 4.34, 6.088], [5.528, 2.627, 9.138], [7.188, 3.207, 6.81], [5.518, 9.542, 5.78], [4.01, 2.724, 21.9], [0.509, 1.254, 23.293], [10.019, 6.462, 16.39], [7.505, 2.723, 21.905], [5.754, 5.211, 23.67], [5.76, 7.652, 23.721], [10.445, 9.615, 18.279], [5.761, 10.46, 23.666], [2.876, 0.971, 19.076], [6.426, 1.814, 15.21], [6.753, 6.354, 18.705], [4.162, 2.519, 19.704], [9.906, 1.692, 19.655], [0.684, 7.739, 19.211], [0.506, 5.251, 21.713], [0.504, 7.975, 21.908], [0.514, 10.502, 21.709], [7.62, 3.176, 17.979], [2.262, 10.458, 23.664], [3.09, 7.898, 16.402], [4.007, 5.252, 21.715], [6.162, 10.061, 18.708], [0.507, 2.726, 21.907], [8.973, 9.881, 16.88], [9.308, 7.859, 20.174], [4.007, 7.972, 21.91], [9.255, 5.211, 23.669], [1.339, 7.282, 17.196], [7.512, 7.971, 21.902], [4.713, 7.777, 13.463], [6.394, 6.941, 16.76], [5.928, 6.14, 13.631], [2.261, 2.399, 23.717], [4.01, 1.253, 23.292], [8.294, 6.154, 19.859], [9.253, 7.655, 23.728], [7.976, 10.867, 18.511], [8.108, 6.364, 15.896], [9.121, 4.196, 20.089], [4.013, 10.497, 21.71], [7.508, 6.505, 23.297], [9.256, 3.841, 22.195], [5.906, 1.34, 19.678], [4.193, 2.832, 17.733], [7.26, 8.8, 17.293], [4.407, 6.964, 17.577], [7.506, 1.256, 23.296], [9.257, 9.091, 22.193], [9.899, 8.415, 15.818], [2.255, 5.207, 23.669], [9.261, 10.464, 23.661], [5.501, 3.996, 20.119], [3.103, 1.124, 16.983], [2.257, 9.088, 22.193], [1.96, 6.26, 19.579], [5.616, 8.706, 20.023], [2.665, 9.779, 16.408], [5.755, 2.404, 23.723], [5.756, 3.843, 22.195], [5.76, 9.089, 22.194], [2.251, 7.65, 23.723], [7.508, 10.501, 21.712], [0.503, 6.503, 23.298], [7.942, 2.166, 19.546], [2.356, 3.525, 20.073], [2.258, 3.841, 22.193], [4.004, 6.503, 23.3], [1.881, 9.13, 20.02], [9.255, 2.404, 23.722], [7.508, 5.249, 21.714], [0.926, 0.459, 19.438], [5.75, 4.961, 15.95], [9.286, 1.357, 16.292], [10.612, 2.898, 15.013], [10.73, 5.626, 14.712], [4.311, 8.583, 10.3], [0.876, 8.407, 13.632], [2.922, 7.438, 14.523], [8.348, 5.99, 12.877], [5.715, 10.351, 15.168], [10.52, 3.911, 17.336], [4.562, 3.864, 13.855], [2.392, 5.037, 10.43], [4.403, 6.526, 19.785], [3.149, 2.106, 15.257], [0.662, 4.461, 19.293], [6.004, 3.039, 16.811], [9.787, 4.012, 12.922], [6.53, 8.523, 12.835], [5.048, 10.728, 17.162], [8.403, 2.095, 14.012], [5.287, 8.251, 15.539]]}, "notes_on_the_results": {"known_limit": "Where our DFT code holds a lanthanide's 4f shell in the core, it uses pslibrary's PAW files with an added f projector. That projector was set by agreement with VASP, so a repeat in VASP isn't wholly independent. "}, "run_times": ["melt and quench of 2 cells with the learned potential PET-MAD, 64 runs (164 atoms): 2,757 to 4,960 s each on 4 vCPUs (AMD EPYC, Intel Xeon).", "r²SCAN relaxation in our DFT code, 127 runs (164 atoms): 118 to 1,465 s each on 16 vCPUs (AMD EPYC, Intel Xeon).", "HSE06 single point in our DFT code, 4 runs (164 atoms): 840 to 1,235 s each on 16 vCPUs (Intel Xeon)."]}